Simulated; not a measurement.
{"formula": "KPrSiS4", "space_group": "P2_1", "property": "dielectric response", "method": {"name": "r²SCAN perturbation theory for the field, and r²SCAN+rVV10 finite displacements for the vibrations, at 0 K", "program": "our DFT code", "known_error": "In our tests against measurements, in r²SCAN, electronic permittivities of main-group and closed-shell compounds were typically 4% too high (65 crystals), and static ones under 20 were 4% off (85, mostly measured at room temperature), but no tested crystal had 4f in the core without being an oxide."}, "notes": ["The indices and the reflectance, at normal incidence, hold well below the gap and above the vibrations, and the polarisability is by Clausius and Mossotti's relation. A single permittivity is a mean over directions, and the single index and the reflectance follow from the mean electronic permittivity. The principal indices are listed lowest first, and the birefringence is their spread.", "Tensors have x along a and y in the plane of a and b, and a Born tensor is that of the atom at its site's listed position, with a row for each direction of the field. An element's sites are numbered in the structure's order.", "The listed frequencies are harmonic, at Γ and transverse, with each degenerate set given once. Stability away from Γ wasn't calculated.", "The static permittivity is for a cell that keeps its shape, so it leaves out any part from a piezoelectric strain.", "The remaining notes are on the crystal's structure and ground state.", "Pr is calculated as trivalent, with its 4f electrons held in the core, so their moment and levels are left out. Its PAW file is pslibrary's, regenerated with an added f projector that was set by agreement with VASP.", "The gap in r²SCAN+rVV10 is usually too narrow, but the 4f levels that are left out, above all Pr's and Tb's, can really lie inside a wide gap, and make the real one narrower still."], "values": {"static_permittivity": 9.61, "electronic_permittivity": 4.41, "ionic_permittivity": 5.2, "refractive_index": 2.1, "principal_refractive_indices": [1.943, 2.148, 2.199], "birefringence": 0.256, "reflectance_below_the_gap": 0.126, "electronic_polarisability_Å3_per_formula_unit": 22.4, "static_permittivity_tensor": [[10.2, 0, 0], [0, 12.2, 0], [0, 0, 6.4]], "electronic_permittivity_tensor": [[4.83, 0, -0.05], [0, 4.61, 0], [-0.05, 0, 3.78]], "born_charges_e": [{"site": "K", "mean": 1.34, "tensor": [[1.15, -0.01, -0.02], [0, 1.18, 0.01], [-0.08, -0.02, 1.71]]}, {"site": "Pr", "mean": 3.45, "tensor": [[4.38, -0.03, -0.1], [0.05, 3.66, 0], [0.12, 0.12, 2.3]]}, {"site": "Si", "mean": 2.3, "tensor": [[2.97, 0.08, -0.02], [0.06, 2.38, 0.29], [-0.41, 0.03, 1.53]]}, {"site": "S1", "mean": -1.74, "tensor": [[-2.43, 0.04, 0.18], [0.06, -1.04, 0.01], [0.33, 0.06, -1.74]]}, {"site": "S2", "mean": -1.84, "tensor": [[-2.25, 0.26, -0.23], [0.25, -1.83, -0.26], [-0.14, -0.14, -1.44]]}, {"site": "S3", "mean": -1.78, "tensor": [[-1.92, -0.08, 0.16], [-0.08, -2.26, 0.22], [0.12, 0.16, -1.15]]}, {"site": "S4", "mean": -1.73, "tensor": [[-1.91, -0.02, 0.02], [0, -2.09, 0.18], [0.07, 0.07, -1.21]]}], "infrared_active_frequencies_cm-1": [73, 77, 78, 80, 83, 88, 90, 94, 116, 117, 124, 134, 137, 148, 155, 162, 164, 165, 171, 185, 188, 203, 220, 225, 234, 246, 259, 272, 274, 293, 298, 406, 407, 511, 513, 523, 531, 565, 567], "permittivity_that_each_adds": [0.34, 0.42, 0.09, 0.78, 0.07, 0.06, 0.22, 0.03, 0.01, 0.0, 0.0, 0.37, 0.07, 0.0, 0.57, 0.09, 0.06, 0.78, 0.22, 0.07, 0.04, 0.03, 0.01, 0.13, 0.0, 0.06, 0.07, 0.13, 0.01, 0.0, 0.09, 0.0, 0.01, 0.14, 0.01, 0.01, 0.07, 0.0, 0.15], "other_optical_frequencies_cm-1": [], "highest_polar_longitudinal_frequency_cm-1": 596}, "structure": {"cell": {"a": 6.523, "b": 6.617, "c": 8.574, "beta": 107.72}, "sites": [["K", "2a", 0.2223, 0, 0.4324], ["Pr", "2a", 0.2706, 0.0132, 0.9487], ["Si", "2a", 0.2864, 0.4885, 0.1879], ["S", "2a", 0.0917, 0.4878, 0.3423], ["S", "2a", 0.1018, 0.456, 0.9367], ["S", "2a", 0.4834, 0.7506, 0.2221], ["S", "2a", 0.4847, 0.75, 0.7655]], "relaxed_in": "r²SCAN+rVV10", "starting_structure": "a calculated one from the Open Quantum Materials Database"}, "ground_state": {"method": "r²SCAN+rVV10", "program": "our DFT code", "energy_above_hull_meV_per_atom": 0, "magnetic_order_without_4f_moments": "none"}, "notes_on_the_results": {"notes": ["Of the 5.20 that the ions add to the mean permittivity, 0.78 comes from the vibration at 80 cm⁻¹ (kinetic energy 55% K, 28% S and 13% Pr), 0.78 from that at 165 cm⁻¹ (51% S, 38% Pr and 10% Si) and 0.57 from that at 155 cm⁻¹ (48% S, 33% Pr and 17% Si). The lowest vibration that adds 0.1 or more is at 73 cm⁻¹ (39% K, 33% Pr and 26% S), and adds 0.34. The polar vibrations' mean frequency, weighted by what each adds and taken over inverse squares, is 111 cm⁻¹.", "The lowest optical vibration's kinetic energy is 39% K, 33% Pr and 26% S, and the highest one's 67% Si and 33% S."]}, "run_times": {"this_property": ["Our DFT code, r²SCAN+rVV10 finite-difference Γ-point phonons with their ground state (14 atoms, 48 k-points): 24 min on 16 vCPUs (AMD EPYC).", "Our DFT code, r²SCAN DFPT permittivity and Born charges with their ground state (14 atoms, 48 k-points, 128-point k-mesh for the field's response in a reduced basis, 384-point k-mesh for the sum of the electric susceptibility): 1.9 min on 16 vCPUs (AMD EPYC).", "Together these used 6.8 vCPU-hours."]}}